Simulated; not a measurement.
{"step": "Al(CH3)3I* + ScI2* → Al(CH3)2I* + Sc(CH3)I2*", "face": "Al₃Sc(111)", "about": "Part of a network of reactions for the thermal atomic layer deposition of Al3Sc on itself. The slab was cut from the crystal at rev-vdW-DF2's lattice (a = 4.094 Å), and is 7.3 Å thick, with its lowest 50% of atoms held and Al and Sc outermost. In rev-vdW-DF2 it had the lowest surface energy of 9 endings of 5 low-index faces that aren't polar, each in its smallest cell, at chemical potentials midway between those of the film's equilibria with its two neighbouring solids. In rev-vdW-DF2's tests of this slab with Cl, CO and an adatom, a finer k-mesh than the energies' moved an energy of adsorption by up to 0.03 eV (2.3%), a wider cell (where the site was the same) by 0.04 eV (2.8%), and more held layers by 0.11 eV (7.6%), where the percentages are of those energies' mean size.", "method": "Plane-wave PAW DFT in our DFT code. rev-vdW-DF2 made the structures and vibrations, from starts that learned potentials proposed, and r²SCAN+rVV10, optB88-vdW and RPBE are single points on those structures. optB88-vdW is close kin to rev-vdW-DF2, so their agreement shows little, and RPBE has no dispersion, so it binds large fragments too weakly. A star marks what is adsorbed. Each fragment is alone in its cell on a clean face, where a film that grows is crowded and rough. Energies are electronic, with no zero-point energy unless they say so. The slab is Al48Sc16, with its lowest 32 atoms held, in a cell of 1.16 nm² by 27.5 Å, with a dipole correction. Its k-mesh is 2×2 shifted for structures and 3×3 shifted for energies, which are extrapolated from a Gaussian smearing of 0.2 eV. Each energy had a search for lower electronic states. rev-vdW-DF2's also tested for a magnet, and the other methods have spin only where it found one. Wavenumbers are with the slab held still, so by the reduced mass the stretch of a bond to one of its atoms is too low, by up to about half where that atom is much the lighter. Reactants and products are each at their lowest found, and apart, from runs that aren't among those timed here. Atoms count as bonded within 1.22 times the sum of their covalent radii plus 0.1 Å, and hollows of different stacking aren't told apart.", "search": "The learned potential PET-MAD began 36 scans and 80 guesses with the bonds half made, and refined the lowest. Another learned potential climbed from 32 copies of the lowest tops. DFT tried 1 of the lowest paths, and a lower one may exist. Moves between sites and conformers are taken to be faster than the step. One calculator jumped between all these structures, which is the likely cause of any warning on its trajectory's energy.", "known_errors": ["Against 15 barriers of small molecules on Ru, Rh, Ir and NiAl, derived from measurements (three are those of functionals that match molecular beams, one of them RPBE), the mean absolute error was 0.41 eV (46% of the mean size) in rev-vdW-DF2, 0.50 (55%) in r²SCAN+rVV10, 0.35 (39%) in optB88-vdW and 0.16 (18%) in RPBE. On average rev-vdW-DF2 put the 7 from the gas 0.56 eV (77%) too low, the 5 splittings on the surface 0.29 eV (31%) too low and the 3 recombinations 0.28 eV (22%) too high. In rev-vdW-DF2, 29 differences between them of over 0.2 eV (0.87 on average) were 58% off, and 86% had the right sign. So rev-vdW-DF2 missed our pass mark (0.2 eV and 25%, with differences under 50% off and 85% right in sign). RPBE met it. Trends between faces are barely tested. No measured case had a halogen, a precursor or a large ligand, or was on Mo or a silicide.", "In all 26 whole reactions that were checked against tabulated enthalpies (of metal halides, carbonyls and RuO₄), all four methods put the way from the gaseous precursor to the film too far uphill, by a mean 1.6 to 1.9 eV a molecule (47% to 57% of the mean size). Their spread doesn't show this error, and how it's shared among the steps is unknown.", "A random 162 steps were searched again on PET-MAD alone, about three times as hard and from another seed. In rev-vdW-DF2 its top was over 0.1 eV lower (about 14% of a typical barrier) in 24, and that much higher in 11. Only 10 of the lower ones were converged saddles that lead to the products, and those were at most 0.5 eV lower.", "As a test of the program alone, VASP made r²SCAN+rVV10 single points on the same structures for 1099 steps of smaller fragments without spin. Its barriers differed from our DFT code's by a mean 0.004 eV (0.6% of their mean size), and by at most 0.03."], "outcome": "The top is a saddle that was converged on DFT's forces, with a negative curvature along its mode. DFT relaxations from its two sides gave the structures before and after it. Those could stop at 0.05 eV/Å, so either may be a shelf and no true minimum. It's the highest point of a path of several stages, not all of which DFT followed.", "top_above_the_reactants_eV": {"rev-vdW-DF2": 0.25, "r²SCAN+rVV10": 0.31, "optB88-vdW": 0.2, "RPBE": 0.45, "range": "0.25 eV, 83% of their mean size (0.11 eV without RPBE)"}, "reaction_energy_eV": {"rev-vdW-DF2": -0.57, "r²SCAN+rVV10": -0.59, "optB88-vdW": -0.55, "RPBE": -0.37, "range": "0.22 eV, 42% of their mean size (0.04 eV without RPBE)", "signs": "agree"}, "rates": {"about": "By transition-state theory, at kT/h over the highest in free energy of the top and the two sides, with no tunnelling, diffusion or count of equivalent paths. Where two fragments meet, a constant is per site, and is to be multiplied by both coverages. The adsorbate's atoms vibrate harmonically on a rigid slab, with imaginary modes and those under 50 cm⁻¹ raised to that, which understates the entropy of what is loosely bound.", "°C": [200, 300, 400], "forward": {"rev-vdW-DF2_zero_point_change_to_the_top_eV": -0.04, "rev-vdW-DF2_prefactor_over_the_top_at_300_°C_per_s": "3.4e+12", "log10_rate_constant_per_s": {"rev-vdW-DF2": [10.2, 10.7, 11.0], "r²SCAN+rVV10": [9.6, 10.1, 10.5], "optB88-vdW": [10.8, 11.1, 11.4], "RPBE": [8.1, 8.9, 9.4], "range": [2.7, 2.2, 2.0], "range_without_RPBE": [1.2, 1.0, 0.9]}}, "backward": {"rev-vdW-DF2_zero_point_change_to_the_top_eV": -0.01, "rev-vdW-DF2_prefactor_over_the_top_at_300_°C_per_s": "2.0e+13", "log10_rate_constant_per_s": {"rev-vdW-DF2": [4.6, 6.2, 7.2], "r²SCAN+rVV10": [3.8, 5.4, 6.6], "optB88-vdW": [5.4, 6.8, 7.8], "RPBE": [4.6, 6.2, 7.2], "range": [1.6, 1.4, 1.2], "range_without_RPBE": [1.6, 1.4, 1.2]}}}, "in_rev-vdW-DF2": {"apart": {"Al(CH3)3I*": "C to 1 Sc; I to 2 Al and 1 Sc", "ScI2*": "Sc to 3 Al; I to 1 Sc (×2)", "Al(CH3)2I*": "Al to 2 Al and 1 Sc; I to 1 Sc", "Sc(CH3)I2*": "Sc to 3 Al and 1 Sc; C to 1 Sc; I to 1 Sc (×2)"}, "along_the_path": {"before": {"eV_against_the_top_on_the_structures_mesh": -0.68, "parting_Al1–C10_Å": 2.04, "forming_C10–Sc15_Å": 2.46, "bonded": "I to 1 Al and 1 Sc; Sc to 3 Al; I to 1 Sc (×2)"}, "top": {"eV_against_the_top_on_the_structures_mesh": 0.0, "parting_Al1–C10_Å": 3.22, "forming_C10–Sc15_Å": 2.28, "bonded": "C to 1 Sc; I to 1 Sc (×3); Sc to 3 Al and 1 Sc"}, "after": {"eV_against_the_top_on_the_structures_mesh": -0.66, "parting_Al1–C10_Å": 3.91, "forming_C10–Sc15_Å": 2.25, "bonded": "Al to 1 Al and 1 Sc; C to 1 Sc; I to 1 Sc (×3); Sc to 3 Al and 1 Sc"}}, "at_the_top": {"bonds_to_the_slab_Å": {"C10–Sc(s)": [2.68], "I14–Sc(s)": [3.11], "Sc15–Al(s)": [2.8, 2.81, 2.98], "Sc15–Sc(s)": [3.54], "I16–Sc(s)": [3.05], "I17–Sc(s)": [3.03]}, "own_bonds_Å": {"Al1–C2": 1.95, "Al1–C6": 1.95, "Al1–I14": 2.62, "C10–Sc15": 2.28, "Sc15–I16": 2.88, "Sc15–I17": 2.88}, "bader_charge_e": -0.53, "bader_charges_e": {"Al1": 2.15, "C2": -0.76, "C6": -0.74, "C10": -0.55, "I14": -0.74, "Sc15": 1.47, "I16": -0.64, "I17": -0.65}, "work_function_eV": {"clean": 4.43, "with_it": 4.08}, "d_band_centre_of_the_bonded_atoms_when_clean_eV": 1.95, "largest_move_of_a_slab_atom_Å": 0.28, "wavenumbers_cm-1": "64i 50i 22 24 26 40 50 54 61 64 67 73 77 93 120 128 138 143 154 180 209 226 244 257 334 486 533 559 589 621 672 707 711 1101 1179 1182 1331 1378 1384 1389 1395 1403 2781 2851 2894 2925 2932 2991 3004 3014 3019", "structure_Å": "Al1 0.00 0.00 4.10; C2 -1.86 0.50 3.78; H3 -1.94 1.51 3.36; H4 -2.37 -0.19 3.09; H5 -2.41 0.47 4.74; C6 0.81 -1.00 5.57; H7 0.09 -1.71 6.01; H8 1.70 -1.55 5.24; H9 1.13 -0.31 6.37; C10 -0.35 -2.81 2.58; H11 -1.24 -2.21 2.29; H12 -0.66 -3.33 3.52; H13 0.46 -2.09 2.83; I14 1.80 1.52 2.98; Sc15 1.29 -4.31 2.05; I16 0.84 -7.03 2.87; I17 3.74 -3.11 2.96; Sc(s) -1.25 -2.87 0.06; Sc(s) 1.53 2.15 -0.06; Al(s) 1.57 -2.81 -0.29; Al(s) 2.98 -5.35 -0.17; Al(s) 0.08 -5.32 -0.28; Sc(s) 1.52 -7.81 0.00; Sc(s) 4.41 -2.87 0.02"}}, "run_times": ["a search for a fragment's poses with the learned potential PET-MAD (78 atoms): 1,108 s on 16 vCPUs (AMD EPYC).", "a search for a step's saddles with the learned potential PET-MAD (81 atoms): 3,115 s on 16 vCPUs (AMD EPYC).", "rev-vdW-DF2 search for a saddle and its ends in our DFT code, with the learned potential PET-MAD choosing the steps (81 atoms): 519 s on 16 vCPUs (AMD EPYC).", "rev-vdW-DF2 relaxation of a slab in our DFT code (64 atoms): 17 s on 16 vCPUs (AMD EPYC).", "rev-vdW-DF2 single point on a slab in our DFT code, with a search for lower electronic states, 3 runs (64 to 81 atoms): 16 to 312 s each on 16 vCPUs (AMD EPYC).", "r²SCAN+rVV10 single point on a slab in our DFT code, with a search for lower electronic states, 2 runs (64 to 81 atoms): 87 to 145 s each on 16 vCPUs (AMD EPYC).", "optB88-vdW single point on a slab in our DFT code, with a search for lower electronic states, 2 runs (64 to 81 atoms): 23 to 54 s each on 16 vCPUs (AMD EPYC).", "RPBE single point on a slab in our DFT code, with a search for lower electronic states, 2 runs (64 to 81 atoms): 19 to 52 s each on 16 vCPUs (AMD EPYC).", "searches for saddles and their ends with a learned potential, and not DFT (81 atoms): 31 s on one shared H100.", "rev-vdW-DF2 force constants of an adsorbate by finite differences in our DFT code, 3 runs (81 atoms): 369 to 685 s each on 16 vCPUs (AMD EPYC)."]}